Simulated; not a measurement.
{"formula": "CaPd2Zn3", "space_group": "P6/mmm", "property": "Bader charges", "method": {"name": "r²SCAN, with Bader's analysis of the density", "program": "our DFT code", "known_error": "In our tests on over 100 crystals, our DFT code's and VASP's mean charges of an element differed by 0.01 e in the median, and by about 0.3 e at most, in perchlorates, where our DFT code's match a calculation with all the electrons."}, "notes": ["A Bader charge is not an oxidation state: in a salt it's usually smaller, and in an alloy it also counts how the atoms share the space.", "Our own script averages the atoms' charges, and gives any maximum of the density on a bond between two like atoms of a non-metal or metalloid to those atoms.", "Electrons between the atoms, as in an electride, count as an atom's unless the density has a maximum there."], "structure": {"cell": {"a": 5.334, "c": 4.207}, "sites": [["Ca", "1a", 0, 0, 0], ["Pd", "2c", "1/3", "2/3", 0], ["Zn", "3g", 0.5, 0, 0.5]], "relaxed_in": "r²SCAN", "starting_structure": "a calculated one from the Open Quantum Materials Database"}, "values": {"mean_charges_e": {"Ca": 1.42, "Pd": -0.79, "Zn": 0.06}, "mean_basin_volumes_Å3": {"Ca": 14.0, "Pd": 20.5, "Zn": 16.2}}, "ground_state": {"method": "r²SCAN", "program": "our DFT code", "energy_above_hull_meV_per_atom": 0, "magnetic_order": "none"}, "run_times": {"this_property": ["Our DFT code, r²SCAN single point with Bader charges (6 atoms, 972 k-points): 17 s on 4 vCPUs (AMD EPYC)."]}}